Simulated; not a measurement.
{"property": "hyperfine couplings of a paramagnetic defect, as ESR and ENDOR would see them", "host": "polar orthorhombic HfO₂", "formula": "HfO2", "defect": "C on a site of O next to an interstitial H", "symbol": "C_O–H_i", "charge": 0, "spin_S": "1/2", "lies_on": "site 1 of O's 2 kinds (3 Hf at a mean 2.10 Å in the crystal)", "method": "Every coupling is calculated by DFT, and not measured, in the plane-wave PAW program VASP 6.6.1 (a patched build), with the tensors as in Szász, Hornos, Marsman and Gali (Phys. Rev. B 88, 075202). Each is under its method's name: the screened hybrid HSE06; DD-PBE0, an unscreened hybrid with a share of 1/ε∞ = 0.212 of exact exchange (with ε∞ from r²SCAN in our DFT code); the meta-GGA r²SCAN; or the GGA PBEsol. With less exact exchange a trapped carrier tends to spread further. The cell has 144 sites, on r²SCAN's lattice from our DFT code, with the Γ point alone, a cutoff of 400 eV and the PAW files C, H, Hf_sv and O. The starting structure and the spin came from an earlier search over sites, shapes and spins, in r²SCAN and HSE06 in our DFT code. HSE06 relaxed it at that spin, aiming at forces under 0.05 eV/Å. Each method was then made self-consistent at that one structure and spin, from HSE06's orbitals. The contact term includes VASP's perturbative term for the core's polarisation at C and O, which VASP finds with a GGA's potential in every method. It leaves out the frozen core's polarisation at Hf. No quadrupole coupling is given for Hf, as the field gradient there depends too much on the PAW file or on spin–orbit coupling. The calculation is scalar-relativistic, with no spin–orbit coupling, and so has no g shift and no orbital term. It has no vibrations either. Nuclear spins, moments and abundances are from EasySpin's table, after Stone (IAEA INDC(NDS)-0658 and 0650).", "lab_check": "For nuclei other than transition-metal guests' own, the method passed its check against 73 measured couplings of 45 centres: HSE06's median error in a coupling's size was 7%, with 65 within 30%. DD-PBE0's was 7%, r²SCAN's 10% and PBEsol's 19%. HSE06's median error in 16 measured quadrupole couplings' sizes was 8%, and 58 of 71 centres had the point group of their source's model. Signs weren't checked, and many of the measured values were read from abstracts or from others' tables. Another 8 measured centres have no finished calculation.", "known_error": "In tests in HSE06 on a few centres, the largest coupling of the atom with the most spin changed by up to 7% in a cell twice as large (5 centres, in SiC, AlN, Si₃N₄ and HfO₂), by up to 3% with a higher cutoff and finer grids (9 centres), and by under 1% when relaxed further (10). In the first two of those tests, weaker couplings changed by up to 11% and 6%. All of those were at the Γ point. For five more centres in smaller cells of InGaZnO₄, In₂O₃ and ZnO, three of them at a mean-value point, the higher cutoff and finer grids changed none by over 4%. In narrower gaps the spin reaches further, and the errors are larger: for Se⁺ in Si, in PBEsol, 512 sites on a mesh changed the nearest Si's coupling by about 20%, and a weaker one by over a factor of two. Each PAW file was tested on a few small radicals or free ions, against all-electron X2C in PySCF in the same functional, with the coupling's operator by our own code. Each isotope below has VASP's error in a for the worst test with s-like spin, and for the worst with pure p or d spin, whose a comes from polarisation alone, where there was such a test. Those errors are percentages of the all-electron HSE06 value, and a positive one lies on the side away from zero. With p or d spin, much of r²SCAN's and PBEsol's difference from HSE06 in a is this error in the core's treatment, so b and the atoms' spins compare the functionals more fairly. The field gradients weren't tested in that way. Quadrupole couplings of B, Zn, Ga, Ge and In may be somewhat off. Searching 61 defects again, with three times the random moves, found a lower state at 7 of their 183 stable charges (4%).", "definitions": "Couplings are for H = S·A·I, with the state's whole spin S, and include the sign of the isotope's magnetic moment. The isotropic part a is the contact term. The axial part b is half of the dipolar principal value of largest size, so an axial tensor has a + 2b along its axis and a − b across it. At g = 2, 28.0 MHz splits a line by 1 mT. Vzz is the electric field gradient's principal value of largest size, and η is |Vxx − Vyy|/|Vzz|. In the methods other than HSE06, b and Vzz are from the principal values whose axes lie nearest to HSE06's. An atom's spin is the net spin, in electrons, of all the space that is nearer to it than to any other atom, so a vacancy's is shared among its neighbours. The parts by angular momentum are those within its PAW sphere, which misses much of a diffuse orbital and can take in some of a neighbour's. Places are in Å from the defect's middle. They and the axes are in the Cartesian frame of the primitive cell below. A small v is a vacancy.", "notes": ["In the search this charge was never the lowest, at any Fermi level in the gap, so it would be seen only out of equilibrium, as after light or irradiation.", "In the search for starts this host's cell held electrons even around isovalent Zr, so a weakly held electron may be partly the host's own."], "structure_in_HSE06": {"in_words": "One C lies on a 3-fold site of O, with 1 H at 1.10 Å, 3 Hf at 2.14 to 2.29 Å and 3 O at 2.62 to 2.73 Å. One H lies between the sites, with 1 C at 1.10 Å, 7 O at 2.26 to 2.64 Å and 3 Hf at 2.41 to 2.55 Å. Those two atoms are 1.10 Å apart.", "atoms_as_element_x_y_z_spin": ["C -0.24 -0.32 -0.37 0.66", "H 0.24 0.32 0.37 0.06", "Hf 0.53 -2.21 0.27 0.00", "O 1.72 1.63 1.48 0.00", "Hf 0.12 0.69 -2.37 0.04", "Hf -2.19 0.74 0.21 0.07", "O 1.53 1.64 -1.06 0.02", "O -0.92 2.05 1.49 0.00", "O 1.02 -1.10 2.14 0.00", "Hf 0.13 0.63 2.76 0.00", "O -1.62 -0.32 2.04 0.04", "O 2.27 -1.08 -0.46 0.05", "O -1.11 2.08 -1.07 0.00", "Hf 0.48 3.01 0.22 0.00", "O -2.98 -1.00 -0.49 0.02", "Hf 3.12 0.64 0.23 0.00", "O -1.07 -3.03 -1.02 0.00"]}, "spin_on_all_atoms_by_element": {"HSE06": {"C": 0.66, "H": 0.06, "Hf": 0.11, "O": 0.17}, "DD-PBE0": {"C": 0.65, "H": 0.06, "Hf": 0.11, "O": 0.18}, "r²SCAN": {"C": 0.65, "H": 0.06, "Hf": 0.11, "O": 0.19}, "PBEsol": {"C": 0.6, "H": 0.05, "Hf": 0.12, "O": 0.23}}, "isotopes": {"¹³C": {"I": "1/2", "γ/2π_MHz/T": 10.708, "natural_abundance_percent": 1.07, "tests_on_radicals": {"with s-like spin": {"all_electron_a_in_HSE06_MHz": 288, "VASP's_error_percent": {"HSE06": 1, "r²SCAN": 9, "PBEsol": 5}}, "with pure p spin": {"all_electron_a_in_HSE06_MHz": 83.2, "VASP's_error_percent": {"HSE06": 5, "r²SCAN": 40, "PBEsol": 19}}, "VASP's_error_in_b_in_HSE06_percent": 3}}, "¹H": {"I": "1/2", "γ/2π_MHz/T": 42.577, "natural_abundance_percent": 99.9885, "tests_on_radicals": {"with s-like spin": {"all_electron_a_in_HSE06_MHz": 1440, "VASP's_error_percent": {"HSE06": 0, "r²SCAN": 1, "PBEsol": 0}}}}, "¹⁷⁷Hf": {"I": "7/2", "γ/2π_MHz/T": 1.728, "Q_barn": 3.37, "natural_abundance_percent": 18.6, "tests_on_radicals": {"with pure d spin": "none", "with s-like spin": {"all_electron_a_in_HSE06_MHz": 511, "VASP's_error_percent": {"HSE06": 10, "r²SCAN": 10, "PBEsol": 12}}, "VASP's_error_in_b_in_HSE06_percent": -7}}, "¹⁷O": {"I": "5/2", "γ/2π_MHz/T": -5.774, "Q_barn": -0.0256, "natural_abundance_percent": 0.038, "tests_on_radicals": {"with s-like spin": {"all_electron_a_in_HSE06_MHz": -275, "VASP's_error_percent": {"HSE06": 3, "r²SCAN": 15, "PBEsol": 6}}, "with pure p spin": {"all_electron_a_in_HSE06_MHz": -58.8, "VASP's_error_percent": {"HSE06": 5, "r²SCAN": 69, "PBEsol": 19}}, "VASP's_error_in_b_in_HSE06_percent": 2}}}, "about_the_shells": "No symmetry was imposed on the runs. The approximate point group has those of the crystal's operations that keep the nearby atoms within 0.07 Å (0.2 Å in a flexible network, if its bonds match), and the main spins and their couplings within 15%, in HSE06 or on a mesh if one was run. Spins and tensors are averaged over it, since the supercell and its k-point often have less symmetry than the defect. Where they split like nuclei by more than that, the group found is too low. A shell is the nuclei of one element that lie about as far from the defect's middle and whose principal values match within about 5% of the largest, by symmetry or by chance. Its values are their mean, and its place, neighbours and axis are those of one of them. Only the defect's own atoms, those with the most spin and the most strongly coupled are given, and none that lies nearly as close to the defect's image in the next cell. The values are for one frozen structure, whose spin can be gathered on fewer atoms than ESR finds. A real centre that hops or tunnels between like distortions shows their average, and one on another of the host's sites may differ.", "approximate_point_group": "C1", "shells": [{"nucleus": "¹³C", "count": 1, "role": "the defect's own and the one with the most spin in HSE06", "place_Å": "-0.24 -0.32 -0.37", "neighbours": "1 H at 1.10 Å and 3 Hf at 2.14 to 2.29 Å", "spin_on_each_atom": {"HSE06": 0.656, "DD-PBE0": 0.651, "r²SCAN": 0.647, "PBEsol": 0.598}, "spin_in_its_sphere_in_HSE06": {"s": 0.018, "p": 0.351}, "isotropic_a_MHz": {"HSE06": 39.3, "DD-PBE0": 37.7, "r²SCAN": 92.0, "PBEsol": 37.4}, "core's_part_of_a_in_HSE06_MHz": -70.8, "axial_b_MHz": {"HSE06": 62.7, "DD-PBE0": 62.4, "r²SCAN": 63.8, "PBEsol": 56.6}, "principal_values_in_HSE06_MHz": [165, -24.4, -22.5], "axis_of_b_in_HSE06": "0.86 0.11 -0.49"}, {"nucleus": "¹H", "count": 1, "role": "the defect's own", "place_Å": "0.24 0.32 0.37", "from_the_nearest_atom_with_the_most_spin_Å": 1.1, "neighbours": "1 C at 1.10 Å and 3 Hf at 2.41 to 2.55 Å", "spin_on_each_atom": {"HSE06": 0.059, "DD-PBE0": 0.059, "r²SCAN": 0.056, "PBEsol": 0.054}, "spin_in_its_sphere_in_HSE06": {"s": -0.004, "p": 0.006}, "isotropic_a_MHz": {"HSE06": -18.6, "DD-PBE0": -17.9, "r²SCAN": -19.0, "PBEsol": -11.6}, "axial_b_MHz": {"HSE06": -15.9, "DD-PBE0": -15.8, "r²SCAN": -16.1, "PBEsol": -14.5}, "principal_values_in_HSE06_MHz": [-50.4, -18.4, 13.0]}, {"nucleus": "¹⁷⁷Hf", "count": 1, "place_Å": "-2.19 0.74 0.21", "from_the_nearest_atom_with_the_most_spin_Å": 2.29, "neighbours": "6 O at 2.04 to 2.22 Å, 1 C at 2.29 Å and 1 H at 2.47 Å", "spin_on_each_atom": {"HSE06": 0.069, "DD-PBE0": 0.068, "r²SCAN": 0.067, "PBEsol": 0.066}, "spin_in_its_sphere_in_HSE06": {"s": 0.003, "p": 0.008, "d": 0.052}, "isotropic_a_MHz": {"HSE06": 115, "DD-PBE0": 113, "r²SCAN": 110, "PBEsol": 97.3}, "axial_b_MHz": {"HSE06": 14.7, "DD-PBE0": 14.7, "r²SCAN": 14.4, "PBEsol": 14.2}, "principal_values_in_HSE06_MHz": [144, 101, 99.8], "axis_of_b_in_HSE06": "0.84 -0.49 -0.25"}, {"nucleus": "¹⁷⁷Hf", "count": 1, "place_Å": "0.12 0.69 -2.37", "from_the_nearest_atom_with_the_most_spin_Å": 2.27, "neighbours": "6 O at 2.05 to 2.27 Å and 1 C at 2.27 Å", "spin_on_each_atom": {"HSE06": 0.037, "DD-PBE0": 0.037, "r²SCAN": 0.035, "PBEsol": 0.034}, "spin_in_its_sphere_in_HSE06": {"s": 0.002, "p": 0.004, "d": 0.026}, "isotropic_a_MHz": {"HSE06": 72.3, "DD-PBE0": 71.3, "r²SCAN": 66.7, "PBEsol": 60.1}, "axial_b_MHz": {"HSE06": 7.53, "DD-PBE0": 7.53, "r²SCAN": 7.25, "PBEsol": 7.04}, "principal_values_in_HSE06_MHz": [87.4, 64.9, 64.7], "axis_of_b_in_HSE06": "0.06 -0.59 0.80"}, {"nucleus": "¹⁷O", "count": 1, "place_Å": "2.27 -1.08 -0.46", "from_the_nearest_atom_with_the_most_spin_Å": 2.62, "neighbours": "3 Hf at 2.04 to 2.19 Å", "spin_on_each_atom": {"HSE06": 0.054, "DD-PBE0": 0.055, "r²SCAN": 0.059, "PBEsol": 0.07}, "spin_in_its_sphere_in_HSE06": {"s": 0.003, "p": 0.045}, "isotropic_a_MHz": {"HSE06": -21.4, "DD-PBE0": -20.8, "r²SCAN": -24.0, "PBEsol": -18.1}, "core's_part_of_a_in_HSE06_MHz": 7.37, "axial_b_MHz": {"HSE06": -9.02, "DD-PBE0": -9.2, "r²SCAN": -9.77, "PBEsol": -10.9}, "principal_values_in_HSE06_MHz": [-39.4, -12.5, -12.2], "axis_of_b_in_HSE06": "0.90 -0.41 0.16", "quadrupole_coupling_eQVzz/h_MHz": {"HSE06": 1.52, "DD-PBE0": 1.46, "r²SCAN": 1.33, "PBEsol": 1.09}, "η_in_HSE06": 0.51}, {"nucleus": "¹⁷⁷Hf", "count": 1, "place_Å": "0.53 -2.21 0.27", "from_the_nearest_atom_with_the_most_spin_Å": 2.14, "neighbours": "6 O at 2.07 to 2.22 Å, 1 C at 2.14 Å and 1 H at 2.55 Å", "spin_on_each_atom": {"HSE06": 0.004, "DD-PBE0": 0.004, "r²SCAN": 0.002, "PBEsol": 0.008}, "spin_in_its_sphere_in_HSE06": {"s": -0.001, "d": -0.001}, "isotropic_a_MHz": {"HSE06": -26.2, "DD-PBE0": -25.7, "r²SCAN": -29.9, "PBEsol": -22.3}, "axial_b_MHz": {"HSE06": 1.16, "DD-PBE0": 1.17, "r²SCAN": 1.11, "PBEsol": 1.07}, "principal_values_in_HSE06_MHz": [-27.7, -27.0, -23.9], "axis_of_b_in_HSE06": "-0.68 0.18 0.71"}, {"nucleus": "¹⁷O", "count": 1, "place_Å": "-1.62 -0.32 2.04", "from_the_nearest_atom_with_the_most_spin_Å": 2.78, "neighbours": "3 Hf at 2.03 to 2.18 Å", "spin_on_each_atom": {"HSE06": 0.039, "DD-PBE0": 0.04, "r²SCAN": 0.041, "PBEsol": 0.049}, "spin_in_its_sphere_in_HSE06": {"s": 0.002, "p": 0.029}, "isotropic_a_MHz": {"HSE06": -11.3, "DD-PBE0": -11.0, "r²SCAN": -13.5, "PBEsol": -8.6}, "core's_part_of_a_in_HSE06_MHz": 4.84, "axial_b_MHz": {"HSE06": -6.1, "DD-PBE0": -6.21, "r²SCAN": -6.49, "PBEsol": -7.16}, "principal_values_in_HSE06_MHz": [-23.5, -5.34, -5.13], "axis_of_b_in_HSE06": "-0.62 0.29 0.73", "quadrupole_coupling_eQVzz/h_MHz": {"HSE06": 1.57, "DD-PBE0": 1.52, "r²SCAN": 1.39, "PBEsol": 1.22}, "η_in_HSE06": 0.78}, {"nucleus": "¹⁷O", "count": 1, "place_Å": "1.53 1.64 -1.06", "from_the_nearest_atom_with_the_most_spin_Å": 2.73, "neighbours": "4 Hf at 2.14 to 2.28 Å and 1 H at 2.34 Å", "spin_on_each_atom": {"HSE06": 0.02, "DD-PBE0": 0.02, "r²SCAN": 0.021, "PBEsol": 0.023}, "spin_in_its_sphere_in_HSE06": {"s": 0.001, "p": 0.015}, "isotropic_a_MHz": {"HSE06": -8.26, "DD-PBE0": -8.03, "r²SCAN": -9.31, "PBEsol": -6.43}, "core's_part_of_a_in_HSE06_MHz": 2.43, "axial_b_MHz": {"HSE06": -3.35, "DD-PBE0": -3.4, "r²SCAN": -3.59, "PBEsol": -3.77}, "principal_values_in_HSE06_MHz": [-15.0, -4.96, -4.85], "axis_of_b_in_HSE06": "0.59 0.70 -0.40", "quadrupole_coupling_eQVzz/h_MHz": {"HSE06": -1.43, "DD-PBE0": -1.43, "r²SCAN": -1.48, "PBEsol": -1.36}, "η_in_HSE06": 0.34}], "agreement_between_methods": {"about": "Each is against HSE06. The overlap is 1 − Σ|s − s′|/Σ(|s| + |s′|) over all atoms, and is 1 where their spins are the same. The counts and the mean are over the shells above that have a principal value of 5 MHz or more in HSE06, and the mean is of the changes' sizes, in the principal value whose axis lies nearest to that of HSE06's largest. DD-PBE0 has nearly HSE06's share of exact exchange in this host, so their agreement is little test.", "DD-PBE0": {"overlap_of_the_atoms'_spins": 0.99, "shells_with_the_same_sign_of_a": "8 of 8", "same_strongest_shell": true, "mean_change_in_the_largest_principal_value_percent": 1}, "r²SCAN": {"overlap_of_the_atoms'_spins": 0.98, "shells_with_the_same_sign_of_a": "8 of 8", "same_strongest_shell": true, "mean_change_in_the_largest_principal_value_percent": 12}, "PBEsol": {"overlap_of_the_atoms'_spins": 0.93, "shells_with_the_same_sign_of_a": "8 of 8", "same_strongest_shell": true, "mean_change_in_the_largest_principal_value_percent": 10}}, "host_crystal": {"space_group": "Pca2_1", "primitive_cell_Å": ["0.0000 5.0301 0.0000", "0.0000 0.0000 5.0588", "5.2461 0.0000 0.0000"], "supercell_matrix": [[-2, 1, -1], [1, -2, -1], [-1, -2, 1]], "nearest_image_Å": 12.4}, "run_times": ["a rough start in PBEsol or PBEsol+U, an HSE06 relaxation, and the couplings in HSE06 and then in the three other methods, in VASP (145 atoms): 7,873 s on 16 vCPUs (AMD EPYC)."]}